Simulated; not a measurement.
{"formula": "V3WIr4", "space_group": "Cmmm", "property": "relaxed structure and formation energy", "method": {"name": "r²SCAN", "program": "dft", "known_error": "On magnetic metals in our tests, it missed measured formation enthalpies by 0.08 eV per atom and volumes by 2% on average. Its competing phases and elements may have used any of our builds. Put on one zero, their energies agreed within 0.13 meV per atom in nine of ten, but about one magnetic run in fifty ended in another state."}, "notes": ["A learned potential took the relaxation's first steps, and DFT finished it. No distortion of lower symmetry was looked for, except any that an order of spins or orbitals brings, so the crystal may be unstable against one.", "The values with spin–orbit coupling rest on a further run, with no atom moved and the spins started along c. All the others leave it out.", "The hull is built from a list of measured and predicted phases of these elements, in the same method. Most of those were relaxed by a learned potential and then loosely by DFT, which in a few left the potential's cell as it was.", "In our tests the cohesive energies of 22 transition metals missed by 0.4 eV per atom on average, and a compound carries its elements' errors in proportion.", "The states at the Fermi level are averaged over about 0.1 eV.", "A label such as V1 counts that element's sites, in the structure's order.", "The formation energy is relative to bcc V, bcc W and fcc Ir.", "Our list of phases has no other structure of this formula, so none was compared."], "caution": "Some of these results are doubtful; see the notes after them.", "structure": {"cell": {"a": 7.397, "b": 7.781, "c": 3.89}, "sites": [["V", "2a", 0, 0, 0], ["V", "4j", 0, 0.2637, 0.5], ["W", "2b", 0.5, 0, 0], ["Ir", "4e", 0.25, 0.25, 0], ["Ir", "4h", 0.2354, 0, 0.5]], "relaxed_in": "r²SCAN", "before_relaxation": {"source": "a calculated one, made by putting other elements into a structure from the Materials Project or the Crystallography Open Database and relaxing it with the learned potential PET-OMat", "space_group": "Cmmm", "cell": {"a": 7.479, "b": 7.828, "c": 3.894}, "sites": [["V", "2a", 0, 0, 0], ["V", "4j", 0, 0.254, 0.5], ["W", "2b", 0.5, 0, 0], ["Ir", "4e", 0.25, 0.25, 0], ["Ir", "4h", 0.242, 0, 0.5]]}}, "values": {"formation_energy_eV_per_atom": -0.489, "energy_above_hull_meV_per_atom": 41, "cohesive_energy_eV_per_atom": 6.8, "band_gap_eV": 0.0, "states_at_fermi_level_per_eV_per_atom": 0.74, "unenhanced_sommerfeld_coefficient_mJ_per_K2_per_mol_of_atoms": 1.74, "density_g_per_cm3": 16.4, "volume_Å3_per_atom": 13.99, "magnetic_order": "ferromagnetic", "kind_of_order_is_decided_in_this_method": false, "net_moment_μB_per_formula_unit": 0.71, "formation_energy_with_spin_orbit_eV_per_atom": -0.486, "band_gap_with_spin_orbit_eV": 0.0, "states_at_fermi_level_with_spin_orbit_per_eV_per_atom": 0.75, "dimensions_of_bonding": 3, "is_polar": false, "nearest_neighbours_Å": {"V–Ir": 2.61, "V–W": 2.68, "W–Ir": 2.68}, "neighbours": {"V1": "8 Ir (4 at 2.61 and 4 at 2.68 Å) and 4 V at 2.83 Å [cuboctahedron]", "V2": "2 W at 2.68 Å, 8 Ir at 2.69 Å and 2 V at 2.83 Å [cuboctahedron]", "W": "4 V at 2.68 Å and 8 Ir (4 at 2.68 and 4 at 2.76 Å) [cuboctahedron]", "Ir1": "2 W at 2.68 Å, 6 V (2 at 2.68 and 4 at 2.69 Å) and 4 Ir at 2.75 Å [cuboctahedron]", "Ir2": "6 V (2 at 2.61 and 4 at 2.69 Å), 4 Ir at 2.75 Å and 2 W at 2.76 Å [cuboctahedron]"}, "shortest_distances_of_other_pairs_Å": {"W–W": 3.89}, "lowest_mixture_of_other_formulas": [{"formula": "VIr", "space_group": "Cmmm", "share_of_atoms": 0.75, "formation_energy_eV_per_atom": -0.605, "structure_is_from": "the Materials Project"}, {"formula": "WIr", "space_group": "Pmma", "share_of_atoms": 0.25, "formation_energy_eV_per_atom": -0.301, "structure_is_from": "the Materials Project"}], "energy_above_that_mixture_meV_per_atom": 41}, "notes_on_the_results": {"notes": ["The magnetic order is undecided, since the lowest states are too close to rank with confidence. DFT often gives a metal weak moments that the real one lacks, so this one's may not be real."]}, "run_times": {"relaxation_and_ground_state": ["r²SCAN single point, 7 runs (8 atoms): from 8 s (72 k-points, spin-polarised) to 29 s (384 k-points, spin-polarised, light settings) on 4 vCPUs (AMD EPYC), summing to 1.9 min.", "r²SCAN single point, 13 runs (spin-polarised): from 13 s (16 atoms, 192 k-points, light settings) to 47 s (16 atoms, 216 k-points, light settings) on 16 vCPUs (AMD EPYC), summing to 5.2 min.", "r²SCAN relaxation, 4 runs (spin-polarised): from 16 s (8 atoms, 350 k-points, 6 steps) to 56 s (16 atoms, 500 k-points, 5 steps) on 16 vCPUs (AMD EPYC), summing to 2.2 min.", "r²SCAN single point with band energies (8 atoms, 1,000 k-points, bands at 283 k-points, spin-polarised): 17 s on 16 vCPUs (AMD EPYC).", "r²SCAN single point with density of states (8 atoms, 192 k-points, 1,536-point k-mesh for the density of states, spin-polarised): 17 s on 16 vCPUs (AMD EPYC).", "r²SCAN+SOC single point with density of states (8 atoms, 192 k-points, 1,536-point k-mesh for the density of states): 35 s on 16 vCPUs (AMD EPYC).", "Together these used 2.4 vCPU-hours."]}}